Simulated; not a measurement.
{"formula": "Sr2Pt2Zn15", "space_group": "R-3m", "property": "relaxed structure and formation energy", "method": {"name": "r²SCAN", "program": "dft", "known_error": "On alloys and other crystals with few anions or none in our tests, it missed measured formation enthalpies by 0.05 eV per atom and volumes by 1.5% on average. Its competing phases and elements may have used any of our builds. Put on one zero, their energies agreed within 0.13 meV per atom in nine of ten, but about one magnetic run in fifty ended in another state."}, "notes": ["A learned potential took the relaxation's first steps, and DFT finished it. No distortion of lower symmetry was looked for, except any that an order of spins or orbitals brings, so the crystal may be unstable against one.", "The values with spin–orbit coupling rest on a further run, with no atom moved. All the others leave it out.", "The hull is built from a list of measured and predicted phases of these elements, in the same method. Most of those were relaxed by a learned potential and then loosely by DFT, which in a few left the potential's cell as it was.", "In our tests the cohesive energies of 22 transition metals missed by 0.4 eV per atom on average, and a compound carries its elements' errors in proportion.", "The states at the Fermi level are averaged over about 0.1 eV.", "A label such as Zn1 counts that element's sites, in the structure's order.", "The formation energy is relative to fcc Sr (ferromagnetic in r²SCAN, unlike the real metal; the moments lower that metal by about 8 meV per Sr atom), fcc Pt and hcp Zn.", "Our list of phases has no other structure of this formula, so none was compared."], "structure": {"cell": {"a": 9.068, "c": 13.182}, "sites": [["Sr", "6c", 0, 0, 0.3419], ["Pt", "6c", 0, 0, 0.1093], ["Zn", "9d", 0.5, 0, 0.5], ["Zn", "18f", 0.2813, 0, 0], ["Zn", "18h", 0.1652, 0.8348, 0.1783]], "relaxed_in": "r²SCAN", "before_relaxation": {"source": "a calculated one from the Alexandria database", "space_group": "R-3m", "cell": {"a": 9.166, "c": 13.414}, "sites": [["Sr", "6c", 0, 0, 0.3411], ["Pt", "6c", 0, 0, 0.1094], ["Zn", "9d", 0.5, 0, 0.5], ["Zn", "18f", 0.2823, 0, 0], ["Zn", "18h", 0.165, 0.835, 0.1803]]}}, "values": {"formation_energy_eV_per_atom": -0.307, "energy_above_hull_meV_per_atom": 67, "cohesive_energy_eV_per_atom": 2.26, "band_gap_eV": 0.0, "states_at_fermi_level_per_eV_per_atom": 0.26, "unenhanced_sommerfeld_coefficient_mJ_per_K2_per_mol_of_atoms": 0.6, "density_g_per_cm3": 8.2, "volume_Å3_per_atom": 16.47, "magnetic_order": "none", "formation_energy_with_spin_orbit_eV_per_atom": -0.3, "band_gap_with_spin_orbit_eV": 0.0, "states_at_fermi_level_with_spin_orbit_per_eV_per_atom": 0.26, "dimensions_of_bonding": 3, "is_polar": false, "nearest_neighbours_Å": {"Zn–Zn": 2.55, "Pt–Zn": 2.72, "Sr–Pt": 3.07}, "neighbours": {"Sr": "1 Pt at 3.07 Å and 18 Zn at 3.27 to 3.49 Å", "Pt": "12 Zn (3 at 2.72, 3 at 2.75 and 6 at 2.93 Å), 1 Pt at 2.88 Å and 1 Sr at 3.07 Å", "Zn1": "8 Zn (4 at 2.57 and 4 at 2.61 Å), 2 Pt at 2.72 Å and 2 Sr at 3.49 Å [icosahedron]", "Zn2": "8 Zn at 2.55 to 2.85 Å, 2 Pt at 2.93 Å and 2 Sr at 3.29 Å [distorted icosahedron]", "Zn3": "8 Zn at 2.61 to 2.85 Å, 1 Pt at 2.75 Å and 3 Sr (1 at 3.27, 1 at 3.37 and 1 at 3.46 Å) [distorted icosahedron]"}, "lowest_mixture_of_other_formulas": [{"formula": "Sr4Zn51", "space_group": "R-3", "share_of_atoms": 0.624, "formation_energy_eV_per_atom": -0.219, "structure_is_from": "the Materials Project"}, {"formula": "SrPt2Zn4", "space_group": "P4_2/mnm", "share_of_atoms": 0.318, "formation_energy_eV_per_atom": -0.633, "structure_is_by_analogy": true}, {"formula": "SrPtZn2", "space_group": "Pnma", "share_of_atoms": 0.058, "formation_energy_eV_per_atom": -0.632, "structure_is_by_analogy": true}], "energy_above_that_mixture_meV_per_atom": 67}, "notes_on_the_results": {"notes": ["No lower state came from starting with parallel spins.", "Its electrons could fill whole bands, but these overlap the next by at least 1.36 eV."]}, "run_times": {"relaxation_and_ground_state": ["The learned potential PET-MAD, first guess at the structure, which DFT may not use (19 atoms): 13 s on 4 vCPUs (Intel Xeon).", "r²SCAN single point, 2 runs (19 atoms): 17 s (108 k-points, light settings) and 24 s (32 k-points, spin-polarised) on 4 vCPUs (Intel Xeon).", "r²SCAN single point, 3 runs (19 atoms): from 11 s (400 k-points) to 22 s (108 k-points, spin-polarised, light settings) on 16 vCPUs, summing to 45 s.", "r²SCAN relaxation, 2 runs (19 atoms, 5 steps): 16 s (112 k-points) and 43 s (400 k-points) on 16 vCPUs (Intel Xeon).", "r²SCAN single point with band energies (19 atoms, 175 k-points, bands at 98 k-points): 39 s on 16 vCPUs (Intel Xeon).", "r²SCAN single point with density of states (19 atoms, 80 k-points, 640-point k-mesh for the density of states): 12 s on 16 vCPUs (AMD EPYC).", "r²SCAN+SOC single point with density of states (19 atoms, 80 k-points, 640-point k-mesh for the density of states): 75 s on 16 vCPUs (Intel Xeon).", "Together these used 65 vCPU-minutes."]}}